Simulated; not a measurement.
{"formula": "Ni5Nb(PO4)6", "space_group": "R3", "property": "band gap", "method": {"name": "HSE06, without phonons or spin–orbit coupling", "program": "dft", "known_error": "In our tests on 44 magnetic insulators of 3d metals, HSE06 missed the measured gap, mostly an edge of absorption, by 0.7 eV on average, and was usually too wide."}, "notes": ["Whether the gap is direct is judged in the zone of the magnetic cell, which is twice as large as the crystal's primitive cell and folds its bands.", "HSE06 can hold up moments and open a false gap in a compound that is really a metal, as many with one d electron or a mixed valence are.", "The remaining notes are on the crystal's structure and ground state.", "r²SCAN+U can choose the wrong magnetic order, or give one to a crystal that really has none."], "structure": {"cell": {"a": 8.572, "c": 20.43}, "sites": [["Ni", "3a", 0, 0, 0], ["Ni", "3a", 0, 0, 0.1373], ["Ni", "3a", 0, 0, 0.3596], ["Ni", "3a", 0, 0, 0.4988], ["Ni", "3a", 0, 0, 0.6387], ["Nb", "3a", 0, 0, 0.8544], ["P", "9b", 0.0065, 0.7068, 0.2464], ["P", "9b", 0.0334, 0.3636, 0.4116], ["O", "9b", -0.0013, 0.8256, 0.5705], ["O", "9b", 0.0093, 0.1938, 0.8058], ["O", "9b", 0.0208, 0.837, 0.9228], ["O", "9b", 0.0215, 0.8143, 0.3081], ["O", "9b", 0.1453, 0.679, 0.8541], ["O", "9b", 0.1584, 0.4454, 0.3529], ["O", "9b", 0.1587, 0.4886, 0.0939], ["O", "9b", 0.1762, 0.4725, 0.7342]], "relaxed_in": "r²SCAN+U (U = 2.4 eV on Ni)", "starting_structure": "a calculated one from the Alexandria database"}, "values": {"band_gap_eV": 1.05, "gap_type": "direct", "least_direct_gap_eV": 1.05, "sizes_of_the_largest_moments_within_atomic_spheres_μB": {"Ni": 1.85, "O": 0.35}}, "ground_state": {"method": "r²SCAN+U", "program": "dft", "energy_above_hull_meV_per_atom": 116, "band_gap_eV": 0.42, "magnetic_order": "antiferromagnetic"}, "run_times": {"this_property": ["HSE06 single point with band energies (72 atoms, 4 k-points, bands at 3 k-points, spin-polarised): 2.8 min on 32 vCPUs (AMD EPYC)."]}}